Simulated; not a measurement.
{"material": "amorphous SiO₂/largely crystalline HfO₂ with an oxide layer of 50% Ce and 50% Yb, at 3.6×10¹⁴ cations/cm²", "family": "thinner and thicker dipole layers between amorphous silica and largely crystalline hafnia", "design": {"dopant": "Ce", "codopant": "Yb", "share": 50, "cations": 4}, "added_cations_1e14_per_cm2": {"Ce": 1.81, "Yb": 1.81}, "method": "Learned potentials made this structure. NEP89 quenched the two films, and PET-MAD relaxed them, and then, with every mass set to 25 u, melted the middle of the stack at 5000 K, held it at 3200 K for 4.5 ps, cooled it to 1400 K in 9 ps and then to 100 K, and relaxed it. r²SCAN in VASP at 420 eV (PAW, Γ point, dipole correction) then relaxed it for up to 12 steps, towards 0.12 eV/Å. Atoms tagged 0 stayed where the potentials put them, and those tagged 2 moved as one body. A threshold shift is the vacuum step of a blank, which is the same stack with a layer of HfO₂, less this stack's. The learned potential is poor for open 4f shells, so it melted Lu in place of Yb, and only the DFT relaxation tells the two apart. There Yb is trivalent, with its 4f electrons held in the core, so their levels are left out of the gap. Our DFT code has no PAW file of Eu, Gd or Yb with 4f in the core, so VASP calculated these cells. The undoped ones are our DFT code's. The blank's layer has as many cations as this one. What HSE06 adds to the blank is taken from a blank with eight. No cell was tested for whether bonds still join the silica to the hafnia.", "check_against_measurements": "At this dose the method failed its check. With La, Al and Y, mean shifts from the blank were 0.165 V off, where predicting no shift gives 0.166, though the three came out in the measured order. From the stack with no layer, which wasn't the check's zero, they were 0.05 V off. The measured values were interpolated or scaled from other doses, and the other elements and quantities are unchecked at this one. No measured shift was compared for Ce. No measured shift was compared for Yb.", "limits": "There is no silicon channel, gate metal or fixed charge, and the layer was put at the interface by hand. The potentials have no explicit long-range electrostatics. PET-MAD's energies favour large dipoles more than r²SCAN's do, so it probably exaggerates differences between layers. The slab's free faces can set its gap. The melt's height is fixed by an assumed volume for each oxide, which the added thickness mostly repeats.", "note": "This is one small glass. Its step scatters from glass to glass by 0.6 to 1.2 V, depending on the layer, so only the mean of many is a prediction. A state's shares are of its weight inside VASP's PAW spheres, and another division would give other shares.", "zero_of_the_shifts": "The blank only adds HfO₂ to HfO₂, which should shift nothing, yet its vacuum step lies 0.21 ± 0.05 V from that of the stack with no layer, for an unknown cause. So the zero of these shifts is unsure by about that much, and those from the blank were mostly more negative than the measured ones.", "threshold_shift_of_all_cells_V": {"mean": -0.228, "standard_error": 0.074, "cells": 122, "mean_from_the_stack_with_no_layer": -0.015}, "r2SCAN": {"vacuum_step_hafnia_less_silica_eV": -0.427, "slab_gap_eV": 1.216, "highest_filled_state_shares": {"O": 0.93, "Si": 0.0, "Hf": 0.06, "Yb": 0.0, "Ce": 0.01}, "lowest_empty_state_shares": {"O": 0.01, "Si": 0.0, "Hf": 0.0, "Yb": 0.0, "Ce": 0.98}, "threshold_shift_V": -0.761, "largest_force_left_eV_per_angstrom": 0.554, "dopants": {"Ce": {"effective_coordination_number": 4.67, "oxygen_bond_angstrom": 2.199, "share_of_its_oxygens_on_Si": 0.2, "share_of_its_oxygens_on_Hf": 0.9}, "Yb": {"effective_coordination_number": 5.25, "oxygen_bond_angstrom": 2.197, "share_of_its_oxygens_on_Si": 0.55, "share_of_its_oxygens_on_Hf": 0.82}}, "Si_O_Si_bridges": 40, "oxygens_on_one_Si": 16, "O_O_bonds": 0}, "structure_from_the_learned_potentials": {"cell_angstrom": [10.5, 10.5, 28.0], "elements": "O O O O O O Si O O O O O Si Si O O Si O O Si O O Si Si O O O Si O Si Si O O O O O Si O O O Si O O Si Si Si O Si Si Si Si Si O O Si Si O O O O O Si O O Si O O O O O O O Hf O Hf Hf O Hf Hf Hf O Hf O O O O O O O Hf Hf O Hf Hf O O O O Hf O O O Hf O O O O Hf O O O O O Hf O O O Hf Hf Hf O Hf O O O Hf Hf O O O O O O O O O O Hf Hf O O O Hf O O O O Yb O O Ce O Yb O Ce", "tags": "11011101000011110100001111110101011001101010001011111001111110011000000121112121222212212121211121221121211211122111211112222122112212222121112211111111111", "positions_angstrom": [[8.664, 3.781, 11.434], [5.224, 4.096, 18.883], [5.738, 10.232, 6.305], [3.705, 3.829, 12.399], [2.912, 9.773, 18.325], [6.014, 7.995, 10.674], [6.43, 6.566, 7.534], [6.218, 7.472, 13.271], [1.25, 0.537, 7.418], [0.655, 1.933, 5.298], [3.642, 8.702, 6.744], [6.142, 5.999, 9.055], [4.777, 2.802, 11.73], [5.144, 6.827, 9.993], [10.054, 1.333, 9.1], [8.032, 8.895, 12.402], [0.728, 7.141, 7.934], [2.205, 1.865, 9.472], [9.621, 7.134, 5.388], [8.644, 1.46, 8.273], [10.139, 5.967, 7.692], [3.02, 0.403, 5.625], [3.432, 5.444, 12.148], [2.802, 10.215, 14.611], [1.421, 6.494, 15.193], [7.498, 1.425, 11.949], [10.118, 6.44, 11.891], [1.91, 0.476, 18.033], [0.461, 9.756, 5.193], [4.974, 6.97, 14.351], [0.999, 1.764, 8.455], [1.943, 5.48, 11.526], [2.16, 6.698, 7.282], [0.887, 7.153, 9.547], [4.395, 1.728, 10.588], [4.944, 6.432, 6.819], [1.363, 0.512, 5.802], [7.726, 2.316, 9.346], [10.246, 8.509, 14.2], [7.773, 0.113, 8.047], [3.45, 0.824, 9.632], [8.379, 9.39, 5.876], [5.436, 5.731, 15.239], [7.14, 9.61, 6.933], [4.124, 10.233, 6.683], [3.674, 7.267, 7.454], [6.109, 3.484, 11.159], [10.28, 2.947, 6.283], [0.969, 6.78, 11.137], [0.799, 7.966, 15.357], [2.14, 9.553, 11.747], [7.571, 2.79, 10.901], [7.562, 8.738, 15.81], [0.056, 8.493, 7.339], [9.87, 8.713, 5.886], [6.456, 8.602, 12.077], [1.935, 1.116, 14.535], [0.73, 10.332, 11.809], [5.132, 1.948, 13.107], [3.04, 9.787, 13.075], [1.806, 3.718, 15.192], [9.252, 5.818, 6.336], [8.962, 2.128, 6.821], [4.539, 5.826, 11.056], [6.3, 0.793, 12.942], [9.746, 4.379, 5.692], [3.961, 7.389, 9.049], [6.796, 8.162, 7.597], [7.65, 5.815, 6.741], [4.055, 0.388, 8.176], [0.745, 3.134, 7.598], [2.986, 10.008, 10.431], [5.224, 6.665, 21.277], [8.572, 9.352, 18.413], [8.324, 7.905, 14.213], [8.995, 0.516, 17.329], [5.223, 2.781, 22.75], [7.056, 7.965, 18.64], [3.473, 4.077, 22.38], [0.279, 2.341, 15.172], [1.724, 2.782, 22.753], [6.975, 9.328, 22.378], [10.474, 0.298, 20.992], [6.973, 2.827, 20.796], [4.78, 8.351, 15.143], [5.226, 8.033, 22.748], [5.223, 10.473, 22.802], [5.504, 9.026, 17.829], [3.471, 2.826, 20.796], [1.978, 5.162, 16.645], [3.474, 9.328, 22.378], [7.032, 0.981, 17.099], [6.971, 4.077, 22.38], [10.421, 3.406, 18.743], [10.278, 2.253, 13.163], [2.714, 1.575, 17.088], [3.474, 0.299, 20.989], [7.013, 6.478, 17.314], [8.721, 6.663, 21.278], [10.477, 8.078, 20.792], [1.721, 1.582, 19.237], [8.533, 4.072, 18.604], [10.474, 9.325, 22.379], [8.539, 6.013, 14.335], [3.475, 5.55, 20.991], [0.459, 10.216, 17.9], [5.153, 1.602, 19.14], [1.723, 6.663, 21.276], [0.06, 4.953, 17.278], [4.19, 0.324, 15.259], [8.714, 1.608, 19.102], [8.724, 8.032, 22.749], [8.723, 10.474, 22.807], [6.852, 2.67, 18.552], [1.909, 4.142, 18.611], [5.257, 6.852, 19.174], [10.474, 2.825, 20.798], [5.921, 9.884, 16.022], [10.366, 8.212, 18.643], [3.544, 2.896, 18.656], [8.863, 6.946, 19.165], [5.225, 1.414, 21.278], [3.475, 8.076, 20.794], [1.723, 5.223, 22.804], [5.223, 5.223, 22.805], [5.284, 5.381, 17.304], [1.723, 1.413, 21.28], [8.725, 2.783, 22.753], [3.484, 6.485, 17.241], [6.683, 3.799, 16.812], [8.72, 5.223, 22.806], [6.972, 5.549, 20.991], [1.675, 7.264, 19.086], [6.977, 8.078, 20.793], [1.723, 8.032, 22.747], [6.976, 0.301, 20.99], [1.724, 10.473, 22.806], [3.575, 7.97, 18.636], [10.472, 4.077, 22.382], [1.878, 7.98, 11.728], [9.382, 3.746, 14.991], [3.81, 3.91, 16.758], [8.725, 1.415, 21.281], [10.471, 5.55, 20.992], [1.976, 9.11, 15.463], [9.626, 0.605, 15.284], [3.743, 6.393, 13.415], [9.655, 4.665, 12.974], [6.904, 0.339, 14.325], [5.673, 10.011, 12.168], [9.607, 0.322, 13.035], [10.319, 2.194, 17.174], [3.567, 2.468, 15.182], [10.39, 7.816, 16.701], [8.507, 5.031, 16.507]]}, "structure_after_r2SCAN": {"cell_angstrom": [10.5, 10.5, 28.0], "elements": "O O O O O O Si O O O O O Si Si O O Si O O Si O O Si Si O O O Si O Si Si O O O O O Si O O O Si O O Si Si Si O Si Si Si Si Si O O Si Si O O O O O Si O O Si O O O O O O O Hf O Hf Hf O Hf Hf Hf O Hf O O O O O O O Hf Hf O Hf Hf O O O O Hf O O O Hf O O O O Hf O O O O O Hf O O O Hf Hf Hf O Hf O O O Hf Hf O O O O O O O O O O Hf Hf O O O Hf O O O O Yb O O Ce O Yb O Ce", "tags": "11011101000011110100001111110101011001101010001011111001111110011000000121112121222212212121211121221121211211122111211112222122112212222121112211111111111", "positions_angstrom": [[8.902, 3.79, 11.313], [5.982, 4.044, 18.723], [5.738, 10.232, 6.305], [3.831, 3.796, 12.36], [3.694, 9.664, 18.172], [5.964, 8.061, 10.621], [6.43, 6.566, 7.534], [6.623, 7.263, 12.987], [1.25, 0.537, 7.418], [0.655, 1.933, 5.298], [3.642, 8.702, 6.744], [6.142, 5.999, 9.055], [4.929, 2.823, 11.673], [5.14, 6.835, 9.988], [10.058, 1.32, 9.1], [8.331, 8.846, 12.004], [0.728, 7.141, 7.934], [2.226, 1.888, 9.449], [9.621, 7.134, 5.388], [8.644, 1.46, 8.273], [10.139, 5.967, 7.692], [3.02, 0.403, 5.625], [3.53, 5.41, 12.2], [3.333, 10.121, 14.502], [2.035, 6.382, 15.165], [7.681, 1.462, 11.774], [10.185, 6.551, 11.984], [2.672, 0.362, 17.915], [0.461, 9.756, 5.193], [5.496, 6.802, 14.189], [0.999, 1.764, 8.455], [1.926, 5.456, 11.774], [2.16, 6.698, 7.282], [0.884, 7.046, 9.565], [4.486, 1.779, 10.528], [4.944, 6.432, 6.819], [1.363, 0.512, 5.802], [7.764, 2.416, 9.261], [10.831, 8.276, 14.073], [7.773, 0.113, 8.047], [3.495, 0.873, 9.624], [8.379, 9.39, 5.876], [5.97, 5.542, 15.042], [7.14, 9.61, 6.933], [4.124, 10.233, 6.683], [3.674, 7.267, 7.454], [6.261, 3.544, 11.145], [10.28, 2.947, 6.283], [1.056, 6.79, 11.168], [1.365, 7.84, 15.27], [2.318, 9.514, 11.753], [7.718, 2.865, 10.829], [8.18, 8.717, 14.98], [0.056, 8.493, 7.339], [9.87, 8.713, 5.886], [6.726, 8.552, 11.95], [2.544, 1.062, 14.462], [0.893, 10.23, 11.968], [5.358, 1.937, 13.016], [3.376, 9.649, 12.962], [2.496, 3.6, 15.172], [9.252, 5.818, 6.336], [8.962, 2.128, 6.821], [4.438, 5.795, 10.946], [6.586, 0.843, 12.854], [9.746, 4.379, 5.692], [3.961, 7.389, 9.049], [6.796, 8.162, 7.597], [7.65, 5.815, 6.741], [4.055, 0.388, 8.176], [0.745, 3.134, 7.598], [3.041, 10.054, 10.404], [5.967, 6.612, 21.13], [9.268, 9.265, 18.205], [9.013, 7.61, 13.558], [9.707, 0.487, 17.269], [5.967, 2.728, 22.603], [7.762, 7.894, 18.52], [4.217, 4.024, 22.233], [0.944, 2.293, 15.038], [2.467, 2.729, 22.606], [7.718, 9.275, 22.231], [11.217, 0.245, 20.845], [7.717, 2.774, 20.649], [5.405, 8.186, 15.001], [5.97, 7.98, 22.601], [5.967, 10.421, 22.655], [6.347, 8.961, 17.559], [4.215, 2.774, 20.648], [2.711, 5.054, 16.582], [4.217, 9.275, 22.231], [7.812, 0.954, 16.955], [7.715, 4.024, 22.233], [11.181, 3.332, 18.621], [10.65, 2.218, 13.103], [3.497, 1.451, 16.977], [4.217, 0.246, 20.841], [7.685, 6.508, 17.085], [9.465, 6.611, 21.131], [11.221, 8.025, 20.644], [2.477, 1.476, 19.106], [9.296, 4.001, 18.488], [11.218, 9.272, 22.232], [8.938, 5.813, 14.176], [4.218, 5.497, 20.844], [1.206, 10.115, 17.791], [5.927, 1.556, 19.007], [2.467, 6.61, 21.129], [0.836, 4.94, 17.293], [4.799, 0.136, 15.052], [9.476, 1.555, 18.988], [9.468, 7.98, 22.602], [9.467, 10.421, 22.66], [7.613, 2.651, 18.397], [2.683, 4.016, 18.489], [5.992, 6.822, 19.034], [11.218, 2.772, 20.651], [6.593, 9.685, 15.721], [11.074, 8.151, 18.522], [4.325, 2.802, 18.53], [9.563, 6.888, 19.015], [5.968, 1.361, 21.13], [4.218, 8.024, 20.646], [2.467, 5.17, 22.656], [5.967, 5.17, 22.658], [6.035, 5.289, 17.105], [2.467, 1.361, 21.133], [9.468, 2.73, 22.606], [4.218, 6.376, 17.122], [7.493, 3.821, 16.692], [9.464, 5.17, 22.659], [7.716, 5.497, 20.843], [2.397, 7.201, 18.929], [7.721, 8.025, 20.645], [2.467, 7.979, 22.6], [7.72, 0.249, 20.843], [2.468, 10.42, 22.658], [4.281, 7.855, 18.502], [11.216, 4.024, 22.235], [2.09, 7.932, 11.613], [10.236, 3.849, 14.945], [4.565, 3.794, 16.655], [9.469, 1.362, 21.134], [11.215, 5.497, 20.845], [2.51, 9.028, 15.38], [10.224, 0.569, 15.202], [4.113, 6.322, 13.393], [10.073, 4.458, 12.892], [7.398, 0.609, 14.188], [6.006, 9.964, 12.278], [9.735, 0.348, 13.138], [11.087, 2.13, 17.033], [4.229, 2.347, 15.107], [10.952, 7.703, 16.61], [9.316, 5.136, 16.459]]}, "run_times": ["melt and quench of 2 cells with the learned potential PET-MAD, 64 runs (155 atoms): 1,972 to 4,486 s each on 4 vCPUs (AMD EPYC, Intel Xeon).", "r²SCAN relaxation in VASP, 128 runs (155 atoms): 1,279 to 12,850 s each on 16 vCPUs (AMD EPYC, Intel Xeon).", "HSE06 single point in VASP, 4 runs (155 atoms): 1,274 to 2,523 s each on 16 vCPUs (AMD EPYC, Intel Xeon)."]}